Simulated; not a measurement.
{"formula": "InSiO3", "space_group": "P-31m", "property": "electric field gradients and quadrupole couplings", "method": {"name": "r²SCAN", "program": "dft", "known_error": "In our tests on 74 crystals, 83 quadrupole couplings of various elements lay typically 10% from the measured ones, and within 25% four times in five, though small ones can be far off."}, "notes": ["The gradients are for atoms at rest. Vzz is the tensor's principal value of largest size. A coupling is the size of eQVzz/h, for the isotope's tabulated quadrupole moment Q (Stone, IAEA, INDC(NDS)-0833, 2021).", "Spin–orbit coupling is left out, which can move the gradients at and beside In. In our tests it moved some heavy elements' by next to nothing, and Bi's in Bi₂Se₃ by over half.", "The remaining notes are on the crystal's structure and ground state.", "The gap in r²SCAN is typically 20 to 30% too narrow, by our tests."], "structure": {"cell": {"a": 4.75, "c": 6.827}, "sites": [["In", "2e", 0, 0, 0.3007], ["Si", "2c", "1/3", "2/3", 0], ["O", "6k", 0.379, 0, 0.1437]], "relaxed_in": "r²SCAN", "starting_structure": "a calculated one from the Alexandria database"}, "values": {"sites": {"In": {"Vzz_1e21_V_per_m2": -18.9, "asymmetry": 0.0, "Vzz_axis": "along c", "isotope": "115In", "quadrupole_coupling_size_MHz": 352, "highest_NQR_line_MHz": 58.7}, "Si": {"Vzz_1e21_V_per_m2": 0.47, "asymmetry": 0.0}, "O": {"Vzz_1e21_V_per_m2": -7.53, "asymmetry": 0.15, "isotope": "17O", "quadrupole_coupling_size_MHz": 4.66, "highest_NQR_line_MHz": 1.39}}}, "ground_state": {"method": "r²SCAN", "program": "dft", "energy_above_hull_meV_per_atom": 74, "magnetic_order": "none"}, "notes_on_the_results": {"notes": ["By Löwdin's projections, In's p orbital along the axis of Vzz holds 0.64 electrons, and the two across it 0.31 each on average. These counts move charge from anions to cations, so they compare only between sites with like neighbours, and to about 0.03 electron. In our tests such counts followed large changes of a gradient, but not always those of about 10%.", "The remaining notes are on the crystal's structure and ground state.", "The crystal's relaxation began in space group P-1 with 10 atoms in the primitive cell, and ended within 0.03 Å of the higher symmetry of space group P-31m."]}, "run_times": {"this_property": ["r²SCAN single point with electric field gradients (10 atoms, 288 k-points): 12 s on 4 vCPUs (AMD EPYC).", "r²SCAN single point (10 atoms, 288 k-points): 16 s on 4 vCPUs (AMD EPYC).", "Together these used 1.9 vCPU-minutes."]}}